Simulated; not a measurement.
{"formula": "Li2UF6", "space_group": "P-31m", "property": "Bader charges", "method": {"name": "r²SCAN+U (U = 1 eV on uranium), with Bader's analysis of the density", "program": "our DFT code", "known_error": "In our tests on over 100 crystals, our DFT code's and VASP's mean charges of an element differed by 0.01 e in the median, and by about 0.3 e at most, in perchlorates, where our DFT code's match a calculation with all the electrons."}, "notes": ["A Bader charge is not an oxidation state: in a salt it's usually smaller, and in an alloy it also counts how the atoms share the space.", "Our own script averages the atoms' charges, and gives any maximum of the density on a bond between two like atoms of a non-metal or metalloid to those atoms.", "The values leave out spin–orbit coupling.", "The remaining notes are on the crystal's structure and ground state.", "The ground state's moments on uranium are the spins alone, without the orbital moments that spin–orbit coupling brings. The real moments on uranium, and their order, may be quite different, or they may vanish.", "In our tests on UO₂, CeO₂ and CeF₃, the gap in r²SCAN+U was about 1 to 3 eV too narrow (against the measured gaps in Chen and Kaltsoyannis, J. Phys. Chem. C 126, 11426, 2022; Lukens et al., Chemical Science, 2023; and Itoh et al., Journal of Luminescence, 2009).", "With spin–orbit coupling a gap in r²SCAN+U is usually too narrow, so it needn't be nearer the real one than the gap without.", "r²SCAN+U can choose the wrong magnetic order, or give one to a crystal that really has none."], "caution": "The crystal's structure or ground state is in some doubt; see the notes after the results.", "structure": {"cell": {"a": 5.029, "c": 4.955}, "sites": [["Li", "2c", "1/3", "2/3", 0], ["U", "1b", 0, 0, 0.5], ["F", "6k", 0.3471, 0, 0.2296]], "relaxed_in": "r²SCAN+U (U = 1 eV on uranium)", "starting_structure": "a calculated one from the Alexandria database"}, "values": {"mean_charges_e": {"Li": 0.92, "U": 2.89, "F": -0.79}, "mean_basin_volumes_Å3": {"Li": 2.8, "U": 17.1, "F": 14.3}}, "ground_state": {"method": "r²SCAN+U", "program": "our DFT code", "energy_above_hull_meV_per_atom": 21, "magnetic_order": "ferromagnetic", "kind_of_order_is_decided_in_this_method": false}, "notes_on_the_results": {"notes": ["The remaining notes are on the crystal's structure and ground state.", "The magnetic order is undecided, since the lowest states are too close to rank with confidence."]}, "run_times": {"this_property": ["Our DFT code, r²SCAN+U single point with Bader charges (9 atoms, 8×8×8 k-mesh, spin-polarised): 23 s on 4 vCPUs (Intel Xeon)."]}}